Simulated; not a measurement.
{"formula": "K2HgCdF6", "space_group": "P2_1/c", "property": "Bader charges", "method": {"name": "r²SCAN, with Bader's analysis of the density", "program": "our DFT code", "known_error": "In our tests on over 100 crystals, our DFT code's and VASP's mean charges of an element differed by 0.01 e in the median, and by about 0.3 e at most, in perchlorates, where our DFT code's match a calculation with all the electrons."}, "notes": ["A Bader charge is not an oxidation state: in a salt it's usually smaller, and in an alloy it also counts how the atoms share the space.", "Our own script averages the atoms' charges, and gives any maximum of the density on a bond between two like atoms of a non-metal or metalloid to those atoms.", "The values leave out spin–orbit coupling.", "The remaining notes are on the crystal's structure and ground state.", "The gap of a halide in r²SCAN is typically 25 to 35% too narrow, by our tests."], "values": {"mean_charges_e": {"K": 0.9, "Hg": 1.32, "Cd": 1.49, "F": -0.77}, "mean_basin_volumes_Å3": {"K": 19.4, "Hg": 18.2, "Cd": 14.2, "F": 16.0}}, "structure": {"cell": {"a": 6.11, "b": 6.286, "c": 10.62, "beta": 125.1}, "sites": [["K", "4e", 0.2641, 0.0505, 0.7499], ["Hg", "2a", 0, 0, 0], ["Cd", "2d", 0.5, 0, 0.5], ["F", "4e", 0.1626, 0.0334, 0.2543], ["F", "4e", 0.256, 0.7023, 0.0471], ["F", "4e", 0.3507, 0.2121, 0.05]], "relaxed_in": "r²SCAN", "starting_structure": "a calculated one from the Alexandria database"}, "ground_state": {"method": "r²SCAN", "program": "our DFT code", "energy_above_hull_meV_per_atom": 4, "magnetic_order": "none"}, "run_times": {"this_property": ["Our DFT code, r²SCAN single point with Bader charges (20 atoms, 120 k-points): 15 s on 16 vCPUs (Intel Xeon)."]}}